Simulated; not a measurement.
{"formula": "MgInSn2", "space_group": "Cmcm", "property": "Bader charges", "method": {"name": "r²SCAN, with Bader's analysis of the density", "program": "our DFT code", "known_error": "In our tests on over 100 crystals, our DFT code's and VASP's mean charges of an element differed by 0.01 e in the median, and by about 0.3 e at most, in perchlorates, where our DFT code's match a calculation with all the electrons."}, "notes": ["A Bader charge is not an oxidation state: in a salt it's usually smaller, and in an alloy it also counts how the atoms share the space.", "Our own script averages the atoms' charges, and gives any maximum of the density on a bond between two like atoms of a non-metal or metalloid to those atoms.", "Electrons between the atoms, as in an electride, count as an atom's unless the density has a maximum there.", "The values leave out spin–orbit coupling.", "The remaining notes are on the crystal's structure and ground state.", "r²SCAN puts grey tin, the reference for Sn, about 0.1 eV per atom too far below white tin, the metal (against the real difference in Mehl et al., arXiv:2010.07168). So a metal's formation energy can be about 0.1 eV too high for each Sn atom, as our fit to measured intermetallics also finds, with a wide scatter. That changes its energy above the hull only where elemental Sn is a competing phase."], "caution": "The crystal's structure or ground state is in some doubt; see the notes after the results.", "structure": {"cell": {"a": 4.291, "b": 11.049, "c": 8.97}, "sites": [["Mg", "4c", 0, 0.1824, 0.25], ["In", "4c", 0, 0.909, 0.25], ["Sn", "8f", 0, 0.3572, 0.5131]], "relaxed_in": "r²SCAN", "starting_structure": "a calculated one from the Alexandria database"}, "values": {"mean_charges_e": {"Mg": 1.47, "In": -0.12, "Sn": -0.67}, "mean_basin_volumes_Å3": {"Mg": 7.8, "In": 30.4, "Sn": 34.1}}, "ground_state": {"method": "r²SCAN", "program": "our DFT code", "energy_above_hull_meV_per_atom": 140, "magnetic_order": "none"}, "notes_on_the_results": {"notes": ["The remaining notes are on the crystal's structure and ground state.", "The crystal's relaxation moved far from the starting structure.", "Another structure of this formula, one from Alexandria in space group Cmmm, lies 23 meV per atom below the crystal."]}, "run_times": {"this_property": ["Our DFT code, r²SCAN single point with Bader charges (8 atoms, 432 k-points): 44 s on 4 vCPUs (Intel Xeon)."]}}